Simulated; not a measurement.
{"step": "Ge• + NH₃ → Ge–NH₂ + H", "site": "a dangling bond on Ge, backed by three Ge", "place": "1.5 Å into the Ge from interface 2, Ge(001) under GeO₂", "stack": "GeO₂ on Ge(001)", "series": ["a molecule that passivates one dangling bond and frees an H atom (at H101, a dangling bond on Ge, backed by three Ge) in a stack of GeO₂ on Ge(001), by the molecule", "the step X• + NH₃ → X–NH₂ + H (X is the site's own atom), at the dangling bonds in a stack of GeO₂ on Ge(001)"], "model": "The clean cell has 193 atoms and is 11.4 × 11.4 Å in the plane. It repeats 18 Å of Ge and 11 Å of amorphous GeO₂, with no vacuum. In the plane the Ge has r²SCAN's lattice constant (a = 5.677 Å). The film is one small, fully bonded network of about 3.6 g/cm³, which stands in for the glass. The channel's atoms with one, two and three bonds to O number 4, 4 and 0 at interface 1, and 1, 4 and 3 at interface 2. The cell is one of 48 networks that were annealed by switching bonds under a model of springs, with six H atoms on chosen sorts of site. The learned potential PET-MAD relaxed the lowest, and r²SCAN chose among eight for a low energy, a clean gap, a small field in the channel and a usual density. The cell was aged until 47 anneals and pushes with PET-MAD proposed nothing that r²SCAN put 0.01 eV lower. r²SCAN then relaxed its atoms and its period. A real interface has many local structures, and this is only one.", "method": "Plane-wave PAW DFT in our DFT code, with waves that fade out about a cutoff of 510 eV and end at 561, the one k-point (¼, ¼, ¼) and 0.01 eV of Gaussian smearing. A model of springs sketched routes for this step, with its possible partners and the sides from which they meet. PET-MAD and another learned potential followed those, and proposed 3 routes. The meta-GGA r²SCAN took a single point at each one's top, and relaxed the ends of each, with all atoms free in a fixed lattice. It ran a climbing-image nudged elastic band of five inner images on 1 of them. The screened hybrid HSE06 then relaxed that route's ends and band again. The values in the double range-separated hybrid HISS and the long-range corrected hybrid LC-ωPBE are single points on HSE06's structures. The values in r²SCAN+rVV10 and the GGA RPBE are single points on r²SCAN's structures. The periodic images of each stage's fitted dipole are removed by this study's own model of layered dielectrics. Every functional's start, top and end were solved with a search for lower electronic states. This is one step at one site of one model, and another mechanism can be lower. The energies have no vibrations, tunnelling or temperature.", "known_errors": "Against 10 measured activation energies of H₂'s reaction with dangling bonds and of the H's loss, with zero-point terms, HSE06 was 0.35 eV off on average (16% of their size). That missed our marks, but beat predicting no change between like cases. The others' mean misses were: HISS 0.36 eV (17%), r²SCAN 0.39 eV (18%). At the Si and Ge of a channel, its barriers counted from H₂ in the gas were on average 0.33 eV too low (21%), and its energies to free an H atom 0.48 eV too high (18%). Some of the measured barriers count from H₂ dissolved in the oxide, which could move that first error by 0.1 eV (6%) either way. Those are all in Si, SiGe, SiC or SiO₂, and no other material's, passivant's or step's energy was checked. In 162 cases drawn at random, a wider search from another seed found a top over 0.1 eV lower in r²SCAN for 11, by up to 1.05 eV (65% of its barrier). In 124 cases, VASP's r²SCAN barrier on the same structures differed by 0.01 eV on average (0.9%). A site alone was relaxed once from the clean stack's structure, with no search for lower forms. ", "notes": ["In HSE06 and r²SCAN the step between the relaxed ends differs from its name, as Ge6–N194 is bonded at both ends.", "In HSE06 and r²SCAN the H that is given off ends bonded to Ge128, and not as a free atom.", "In HSE06 and r²SCAN the program warned that an end may lie above its minimum, which would make the barrier from it too low.", "In HSE06 and r²SCAN an atom over 5 Å away moves by over 0.4 Å between the ends, so the energies may include a change in the stack itself.", "In r²SCAN, r²SCAN+rVV10 and RPBE the start has an electron in the stack's own bands, or on atoms further from the site. Its energy then may depend on this thin cell, so no barrier or reaction energy uses it."], "conventions": "The reaction energy is the end's less the start's. Each is this route's own local minimum, with the reactants or the products side by side, and their lowest form can lie well under it. Atoms keep their numbers in the clean stack, but for added ones and the site's own H, which follow those, and z runs across the layers. Each near atom is given in one periodic image, so a bond may cross the cell's edge. An IAO charge is an atom's charge in our DFT code's intrinsic atomic orbitals.", "bonds_in_HSE06": {"broken": ["Ge3–Ge128", "N194–H197"], "formed": ["Ge128–H197"]}, "barrier_eV": {"HSE06": 1.42, "HISS": 1.36, "LC-ωPBE": 0.94}, "reverse_barrier_eV": {"HSE06": 1.12, "HISS": 1.33, "LC-ωPBE": 1.52, "r²SCAN": 1.06, "r²SCAN+rVV10": 1.04, "RPBE": 0.9}, "reaction_energy_eV": {"HSE06": 0.31, "HISS": 0.03, "LC-ωPBE": -0.58}, "eV over the neutral dangling bond alone and NH₃ in the gas": {"start": {"HSE06": 0.11, "HISS": 0.13, "LC-ωPBE": 0.35}, "top": {"HSE06": 1.54, "HISS": 1.5, "LC-ωPBE": 1.29, "r²SCAN": 1.26, "r²SCAN+rVV10": 1.01, "RPBE": 2.21}, "end": {"HSE06": 0.42, "HISS": 0.17, "LC-ωPBE": -0.23, "r²SCAN": 0.2, "r²SCAN+rVV10": -0.03, "RPBE": 1.31}}, "agreement_of_the_functionals": {"spread_of_the_barrier": "0.48 eV, or 34% of HSE06's barrier", "all_give_the_reaction_energy_one_sign": false}, "paths": {"HSE06": {"distance_along_it_angstrom": [0.0, 1.87, 3.2, 5.19, 6.45, 8.3, 10.44], "uncorrected_energy_eV": [0.0, 0.19, 0.06, 0.01, 0.0, 1.42, 0.31], "lengths_angstrom": {"Ge3–Ge128": [2.74, 2.81, 2.86, 2.8, 2.85, 3.37, 3.74], "Ge128–H197": [2.51, 2.99, 3.46, 3.29, 3.17, 1.76, 1.54], "N194–H197": [1.05, 1.02, 1.02, 1.02, 1.02, 1.44, 2.7]}}, "r²SCAN": {"distance_along_it_angstrom": [0.0, 1.97, 3.31, 5.68, 7.16, 9.02, 11.21], "uncorrected_energy_eV": [0.0, 0.18, 0.07, 0.01, -0.01, 1.37, 0.31], "lengths_angstrom": {"Ge3–Ge128": [2.71, 2.79, 2.86, 2.77, 2.86, 3.37, 3.71], "Ge128–H197": [2.52, 3.01, 3.49, 3.27, 3.17, 1.76, 1.55], "N194–H197": [1.05, 1.02, 1.02, 1.02, 1.02, 1.46, 2.71]}}}, "hydrogen's_vibrations_in_r²SCAN": {"moving_atoms_with_all_others_held": ["H197"], "harmonic_modes_per_cm": {"start": [1252, 1370, 2648], "top": ["1153i", 1017, 1189], "end": [707, 779, 1807]}, "zero_point_energy_to_add_eV": {"barrier": {"H": -0.19, "D": -0.134}, "reverse_barrier": {"H": -0.067, "D": -0.048}, "reaction_energy": {"H": -0.123, "D": -0.087}}}, "rates": {"about": "Estimates as (kT/h) exp(−barrier/kT), with any zero-point term above, and with no entropy or tunnelling. They are for atoms that already lie as at that end, so the supply of a reactant isn't in them. A barrier under 0.15 eV has none, nor has a path with no top between its ends, or an end that is held or that lies over a dip. The isotope ratio is from the harmonic partition functions of the modes above. An error of 0.1 eV is a factor of 18 at 125 °C, and of 6 at 400 °C.", "forward at 125 °C": {"log10_per_second": {"HSE06": -2.7, "HISS": -1.9, "LC-ωPBE": 3.4}, "spread_in_decades": 6.1, "rate_over_that_with_D_for_every_moving_H": 4.9}, "forward at 400 °C": {"log10_per_second": {"HSE06": 3.9, "HISS": 4.4, "LC-ωPBE": 7.5}, "spread_in_decades": 3.6, "rate_over_that_with_D_for_every_moving_H": 2.5}, "reverse at 125 °C": {"log10_per_second": {"HSE06": -0.4, "HISS": -3.1, "LC-ωPBE": -5.5, "r²SCAN": 0.3, "r²SCAN+rVV10": 0.6, "RPBE": 2.4}, "spread_in_decades": 7.9, "rate_over_that_with_D_for_every_moving_H": 2.0}, "reverse at 400 °C": {"log10_per_second": {"HSE06": 5.3, "HISS": 3.7, "LC-ωPBE": 2.3, "r²SCAN": 5.7, "r²SCAN+rVV10": 5.9, "RPBE": 6.9}, "spread_in_decades": 4.6, "rate_over_that_with_D_for_every_moving_H": 1.6}}, "electrons_in_HSE06": {"gap of Ge, eV": 0.67, "start": {"iao_charges": {"N194": -0.67, "H195": 0.31, "H196": 0.33, "H197": 0.33, "Ge6": 0.18}, "hirshfeld_spins": {"Ge128": 0.13, "Ge3": 0.09, "Ge4": 0.07, "Ge10": 0.04}, "localised orbitals over the valence edge of Ge": [{"eV": 0.63, "spin": "up", "filling": 1.0, "largest_shares": {"Ge128": 0.1, "Ge3": 0.1, "Ge4": 0.07, "Ge10": 0.03}}]}, "top": {"iao_charges": {"N194": -0.77, "H195": 0.3, "H196": 0.31, "H197": 0.11, "Ge6": 0.24}, "hirshfeld_spins": {"Ge3": 0.36, "Ge128": 0.09, "Ge4": 0.06}, "localised orbitals over the valence edge of Ge": [{"eV": 0.71, "spin": "down", "filling": 0.0, "largest_shares": {"Ge3": 0.21, "Ge4": 0.06, "H197": 0.05, "Ge128": 0.04}}]}, "end": {"iao_charges": {"N194": -0.85, "H195": 0.29, "H196": 0.31, "H197": -0.12, "Ge6": 0.29}, "hirshfeld_spins": {"Ge3": 0.41, "Ge128": 0.07, "Ge4": 0.06}, "localised orbitals over the valence edge of Ge": [{"eV": 0.77, "spin": "down", "filling": 0.0, "largest_shares": {"Ge3": 0.22, "H197": 0.07, "Ge4": 0.06, "Ge12": 0.04}}]}}, "ends_in_HSE06": {"start": [{"atom": "N194", "bonds_angstrom": {"H195": 1.017, "H196": 1.027, "H197": 1.053, "Ge6": 1.962}, "bond_angles_degrees": [107.1, 107.4, 109.0, 109.5, 110.4, 113.3]}, {"atom": "H195", "bonds_angstrom": {"N194": 1.017}}, {"atom": "H196", "bonds_angstrom": {"N194": 1.027}}, {"atom": "H197", "bonds_angstrom": {"N194": 1.053}}, {"atom": "Ge6", "bonds_angstrom": {"N194": 1.962, "Ge16": 2.414, "Ge100": 2.432, "Ge9": 2.446}, "bond_angles_degrees": [92.0, 94.6, 108.1, 114.6, 115.4, 123.6]}], "end": [{"atom": "N194", "bonds_angstrom": {"H196": 1.016, "H195": 1.016, "Ge6": 1.86}, "bond_angles_degrees": [104.6, 107.3, 108.3]}, {"atom": "H195", "bonds_angstrom": {"N194": 1.016}}, {"atom": "H196", "bonds_angstrom": {"N194": 1.016}}, {"atom": "H197", "bonds_angstrom": {"Ge128": 1.542}}, {"atom": "Ge6", "bonds_angstrom": {"N194": 1.86, "Ge16": 2.413, "Ge9": 2.432, "Ge100": 2.446}, "bond_angles_degrees": [101.7, 104.9, 107.7, 107.9, 112.9, 120.1]}]}, "near_atoms_in_HSE06_angstrom": {"start": {"H197": [-0.86, -1.03, -0.18], "N194": [-1.26, -0.83, 0.77], "H196": [-1.91, -0.03, 0.67], "Ge128": [0.64, 0.53, -1.44], "H195": [-0.52, -0.52, 1.39], "Ge3": [1.42, 1.01, 1.14], "O168": [-0.34, -1.0, -1.65], "O178": [-0.62, 1.63, -2.03], "O163": [1.96, 0.47, -2.61], "Ge6": [-2.19, -2.36, 1.57], "Ge11": [-0.43, 1.9, 2.61], "O143": [-1.59, 3.64, -0.23], "Ge12": [2.23, -0.82, 2.67], "O174": [-3.28, 1.53, 0.79], "Ge8": [-2.22, 2.92, 1.26], "Ge116": [-1.39, -1.87, -2.77], "Ge130": [-1.02, 3.31, -1.85], "O149": [-2.19, -3.1, -1.8], "Ge100": [-3.34, -2.99, -0.48], "Ge9": [-0.51, -3.77, 2.67], "Ge16": [-3.44, -0.94, 3.07], "H102": [3.71, 2.87, 0.06], "Ge24": [-1.83, 0.53, 4.17], "Ge17": [0.85, -2.29, 4.1], "Ge7": [-4.61, 0.58, 1.59], "O176": [-4.48, -1.77, -1.02], "O160": [-4.08, -4.56, -0.23], "Ge22": [-2.0, -5.26, 3.98]}, "top, those over 0.1 Å from the start": {"H197": [0.0, 0.0, 0.0], "N194": [-1.15, -0.74, 0.46], "H196": [-1.17, -1.11, -0.5], "Ge128": [0.38, 0.49, -1.65], "H195": [-1.83, 0.03, 0.46], "Ge3": [1.46, 1.03, 1.49], "O168": [-0.46, -1.02, -2.17], "O178": [-0.72, 1.74, -2.29], "O163": [1.88, 0.56, -2.57], "Ge6": [-1.96, -2.16, 1.48], "Ge11": [-0.44, 1.91, 2.77], "O143": [-1.25, 3.49, -0.09], "Ge12": [2.3, -0.83, 2.84], "O174": [-3.28, 1.65, 0.77], "Ge116": [-1.62, -2.01, -2.97], "O149": [-2.31, -3.1, -1.79], "Ge100": [-3.32, -2.98, -0.37], "Ge9": [-0.45, -3.69, 2.67], "Ge16": [-3.33, -0.88, 3.01], "H102": [3.62, 2.86, 0.11], "Ge24": [-1.82, 0.53, 4.27], "O176": [-4.56, -1.86, -0.88], "O160": [-4.01, -4.58, -0.13]}, "end, those over 0.1 Å from the start": {"H197": [0.73, 0.92, -0.45], "N194": [-0.74, -0.89, 0.9], "H196": [-0.27, -1.26, 0.07], "Ge128": [0.33, 0.65, -1.91], "H195": [-1.31, -0.13, 0.55], "Ge3": [1.41, 0.96, 1.65], "O168": [-0.53, -0.88, -1.93], "O178": [-0.79, 1.84, -2.54], "O163": [1.85, 0.51, -2.76], "Ge6": [-1.91, -2.2, 1.53], "Ge11": [-0.49, 1.91, 2.83], "O143": [-1.21, 3.33, -0.14], "Ge12": [2.31, -0.9, 2.9], "O174": [-3.32, 1.65, 0.76], "Ge116": [-1.58, -1.9, -2.87], "Ge130": [-1.06, 3.44, -1.87], "Ge100": [-3.26, -2.96, -0.36], "Ge16": [-3.33, -0.91, 2.99], "H102": [3.55, 2.82, 0.12], "Ge24": [-1.85, 0.5, 4.29], "Ge17": [0.86, -2.35, 4.21], "O176": [-4.54, -1.87, -0.88], "O160": [-3.97, -4.56, -0.11]}}, "run_times": ["r²SCAN relaxation in our DFT code (193 atoms): 119 s on 16 vCPUs (AMD EPYC).", "r²SCAN single point with a search for lower states in our DFT code, 5 runs (192 to 196 atoms): 159 to 914 s each on 16 vCPUs (AMD EPYC, Intel Xeon, Intel Xeon 6975P-C).", "sketches of the reaction's routes from a model of springs: 4 s on 2 vCPUs (AMD EPYC).", "searches for saddles and their ends with a learned potential, and not DFT (196 atoms): 25 s on one shared H100.", "r²SCAN single point in our DFT code, 3 runs (196 atoms): 148 to 337 s each on 16 vCPUs (Intel Xeon).", "r²SCAN relaxation of a reaction's end in our DFT code, 7 runs (192 to 196 atoms): 213 to 1,094 s each on 16 vCPUs (AMD EPYC, AMD EPYC 9755, Intel Xeon, Intel Xeon 6975P-C).", "search of the reaction's routes with the learned potential PET-MAD (196 atoms): 575 s on 16 vCPUs (AMD EPYC).", "r²SCAN elastic band in our DFT code (196 atoms): 2,614 s on 32 vCPUs (Intel Xeon).", "HSE06 relaxation in our DFT code (193 atoms): 317 s on 32 vCPUs (AMD EPYC).", "HSE06 single point with a search for lower states in our DFT code (193 atoms): 48 s on one H200.", "HSE06 relaxation of a reaction's end in our DFT code, 3 runs (192 to 196 atoms): 30 to 33 s each on one H100.", "HSE06 elastic band in our DFT code (196 atoms): 335 s on one H100.", "HSE06 single point with a search for lower states in our DFT code, 3 runs (196 atoms): 47 to 50 s each on one H100.", "HSE06 single point with a search for lower states in our DFT code (192 atoms): 880 s on 32 vCPUs (AMD EPYC).", "HISS single point with a search for lower states in our DFT code, 3 runs (196 atoms): 59 to 62 s each on one H100.", "HISS single point with a search for lower states in our DFT code (193 atoms): 60 s on one H200.", "HISS single point with a search for lower states in our DFT code (192 atoms): 2,407 s on 32 vCPUs (Intel Xeon).", "RPBE single point with a search for lower states in our DFT code, 5 runs (192 to 196 atoms): 150 to 557 s each on 16 vCPUs (AMD EPYC, Intel Xeon).", "r²SCAN+rVV10 single point with a search for lower states in our DFT code, 5 runs (192 to 196 atoms): 270 to 631 s each on 16 vCPUs (AMD EPYC, Intel Xeon, Intel Xeon 6975P-C, Intel Xeon Platinum 8375C).", "LC-ωPBE single point with a search for lower states in our DFT code, 3 runs (196 atoms): 94 to 132 s each on one H100.", "LC-ωPBE single point with a search for lower states in our DFT code (193 atoms): 115 s on one H200.", "LC-ωPBE single point with a search for lower states in our DFT code (192 atoms): 3,366 s on 32 vCPUs (AMD EPYC).", "r²SCAN displacements of hydrogen in our DFT code, 3 runs (196 atoms): 517 to 906 s each on 16 vCPUs (AMD EPYC, Intel Xeon)."]}